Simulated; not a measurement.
{"formula": "Sc6MoO12", "space_group": "R-3", "property": "electronic permittivity and Born charges", "method": {"name": "HSE06 perturbation theory, with the ions held, on the structure from r²SCAN", "program": "dft", "known_error": "In our tests of HSE06 on 19 crystals without moments, the electronic permittivity was typically 2% from the measured one, and at worst 35% too low."}, "notes": ["The indices and the reflectance, at normal incidence, hold well below the gap and above the vibrations, and the polarisability is by Clausius and Mossotti's relation. A single permittivity is a mean over directions, and the single index and the reflectance follow from the mean electronic permittivity. The principal indices are listed lowest first, and the birefringence is their spread.", "Tensors have x along a and y in the plane of a and b, and a Born tensor is that of the atom at its site's listed position, with a row for each direction of the field. An element's sites are numbered in the structure's order.", "The structure's stability wasn't tested in HSE06.", "The remaining notes are on the crystal's structure and ground state.", "The gap in r²SCAN is typically 20 to 30% too narrow, by our tests."], "values": {"electronic_permittivity": 4.64, "refractive_index": 2.15, "principal_refractive_indices": [2.122, 2.169, 2.169], "birefringence": 0.048, "reflectance_below_the_gap": 0.134, "electronic_polarisability_Å3_per_formula_unit": 28.1, "electronic_permittivity_tensor": [[4.7, 0, 0], [0, 4.7, 0], [0, 0, 4.5]], "born_charges_e": [{"site": "Sc", "mean": 3.97, "tensor": [[4.04, 0.31, -0.31], [0.18, 3.96, -0.48], [-0.43, 0.16, 3.9]]}, {"site": "Mo", "mean": 8.16, "tensor": [[8.63, -0.36, 0], [0.36, 8.63, 0], [0, 0, 7.22]]}, {"site": "O1", "mean": -2.72, "tensor": [[-2.1, 0.99, -0.38], [0.89, -3.31, 1.11], [-0.51, 1.33, -2.76]]}, {"site": "O2", "mean": -2.6, "tensor": [[-2.82, -0.34, -0.15], [-0.23, -2.65, 0.12], [-0.02, -0.09, -2.34]]}]}, "structure": {"cell": {"a": 9.228, "c": 8.729}, "sites": [["Sc", "18f", 0.0336, 0.2504, 0.6391], ["Mo", "3a", 0, 0, 0], ["O", "18f", 0.0251, 0.185, 0.8798], ["O", "18f", 0.0245, 0.217, 0.3946]], "relaxed_in": "r²SCAN", "starting_structure": "a calculated one from the Alexandria database"}, "ground_state": {"method": "r²SCAN", "program": "dft", "energy_above_hull_meV_per_atom": 9, "magnetic_order": "none"}, "run_times": {"this_property": ["HSE06 single point (19 atoms, 3×3×3 k-mesh): 19 s on 16 vCPUs (AMD EPYC).", "HSE06 DFPT permittivity and Born charges with their ground state (19 atoms, 3×3×3 k-mesh): 12 min on 16 vCPUs (Intel Xeon).", "Together these used 3.3 vCPU-hours."]}}